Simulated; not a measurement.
{"formula": "YZn12", "space_group": "I4/mmm", "property": "electron–phonon coupling and superconductivity", "method": {"name": "Harmonic phonons and their coupling to the electrons by linear response in r²SCAN, without spin–orbit coupling, and then the isotropic Eliashberg equations, with an assumed μ* of 0.13, the conventional value (arXiv:cond-mat/9604124), which we take at the phonons' root mean square energy", "program": "dft", "known_error": "In our tests on 39 superconductors it gave 0.3 to 5.5 times the measured transition temperature, and typically 1.3 times, on 20 its λ was typically 1.5 times the value inferred from experiment, and a few metals that hardly superconduct, or don't, got transitions of up to 12 K."}, "notes": ["The mesh of phonons stands for a supercell 15 Å wide. The electrons' smearing of 0.4 eV, with which the phonons were calculated, can hide a weak charge-density wave. For the sums over the Fermi surface, the phonons and their coupling were interpolated onto a much denser mesh.", "A transition temperature of zero means that none was found down to 0.1 K."], "caution": "Some of these results are doubtful; see the notes after them.", "structure": {"cell": {"a": 8.755, "c": 5.123}, "sites": [["Y", "2a", 0, 0, 0], ["Zn", "8f", 0.25, 0.25, 0.25], ["Zn", "8i", 0.3548, 0, 0], ["Zn", "8j", 0.2817, 0.5, 0]], "relaxed_in": "r²SCAN", "starting_structure": "a measured one from the Crystallography Open Database"}, "values": {"electron_phonon_coupling_lambda": 0.28, "lambda_by_the_element_that_moves": {"Y": 0.02, "Zn": 0.26}, "three_lowest_branches_share_of_lambda_percent": 20, "most_strongly_coupled_share_of_the_zone_that_gives_half_of_lambda_percent": 45, "superconducting_temperature_K": 0.0, "superconducting_temperature_at_other_mu_star_K": {"0.10": 0, "0.16": 0}, "superconducting_temperature_anisotropic_K": 0.0, "sommerfeld_coefficient_with_phonon_enhancement_mJ_per_K2_per_mol_of_formula_units": 6.8, "states_of_both_spins_at_fermi_level_per_eV_per_atom": 0.17, "plasma_energy_eV": 5.9, "root_mean_square_fermi_speed_1e6_m_per_s": 1.08, "coupling_weighted_logarithmic_mean_phonon_energy_meV": 13, "coupling_weighted_root_mean_square_phonon_energy_meV": 16, "lambda_times_mean_square_phonon_energy_meV2": 68, "phonon_energy_below_which_half_of_lambda_lies_meV": 13, "highest_phonon_energy_meV": 35}, "ground_state": {"method": "r²SCAN", "program": "dft", "energy_above_hull_meV_per_atom": 0, "magnetic_order": "none"}, "notes_on_the_results": {"notes": ["With an eighth of the points on the mesh for the Fermi surface, λ comes out within 1%. The full mesh's density of states is within 3% of the converged one. The phonons' own mesh wasn't refined. The phonons were calculated directly at none of the wavevectors that would double the primitive cell, so an instability there could be missed."]}, "run_times": {"this_property": ["r²SCAN single point, 2 runs (13 atoms): 6 s (45 k-points) and 18 s (500 k-points) on 4 vCPUs (AMD EPYC).", "r²SCAN relaxation (13 atoms, 180 k-points, 6 steps): 10 s on 16 vCPUs (AMD EPYC).", "r²SCAN DFPT electron–phonon coupling with its ground state, Boltzmann resistivity and Eliashberg equations (13 atoms, 6×6×6 k-mesh, 3×3×3 q-mesh, 16×16×16 fine k- and q-mesh): 29 min on 60 vCPUs (Intel Xeon).", "Together these used 30 vCPU-hours."]}}